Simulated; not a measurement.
{"formula": "Sc8Ge3AsTe4", "space_group": "R-3m", "property": "optical response and colour of a metal", "method": {"name": "r²SCAN", "program": "dft", "known_error": "In our tests on 21 metals, its reflectance near 633 nm missed the measured one by 4 percentage points in the median, but by 19 to 28 in copper, TiN and AuAl₂, and in an earlier test by 38 in VN."}, "notes": ["The spectrum is that of independent particles, without local fields or spin–orbit coupling. The free electrons' damping isn't calculated, but taken as 0.1 eV. The transitions between bands are smeared by 0.1 eV, and their lifetimes, which would smooth peaks and dips, are left out.", "A reflectance is a flat surface's at normal incidence, and the colour is that of its mirror reflection in daylight. They and ε are means over polarisations. The film is free-standing and has that mean ε, and the sunlight is AM1.5G. The sphere is far smaller than the wavelength, and a value for a range is a mean over photon energy. The dip is the lowest clear local minimum from 390 to 750 nm, and its place is only rough.", "The lowest plasmon is taken as the first energy at which ε₁ rises through zero with an ε₂ under 2, or under 5 if that zero is sharp. The strongest peak of energy loss can lie far higher."], "values": {"unscreened_plasma_energy_of_free_electrons_eV": 2.69, "least_unscreened_plasma_energy_over_polarisations_eV": 2.43, "polarisation_of_plasmon_and_onset": "across c", "lowest_plasmon_eV": 0.62, "interband_onset_eV": null, "width_of_clear_window_above_plasmon_eV": 0.0, "reflectance_percent": {"450 nm": 39, "550 nm": 38, "633 nm": 45, "650 nm": 45}, "permittivity_at_633_nm": {"ε1": 5.1, "ε2": 15}, "dip_in_reflectance": {"wavelength_nm": 520, "reflectance_percent": 38}, "interband_ε2": {"0.5 eV": 0.61, "0.75 eV": 2.4, "1 eV": 8.3, "1.25 eV": 13, "1.5 eV": 16, "2 eV": 14, "3 eV": 12, "5 eV": 8.1}, "colour_CIELAB": {"L*": 69, "a*": 5, "b*": 1, "C*": 5}, "sunlight_absorbed_by_an_opaque_piece_percent": 58, "daylight_through_a_10_nm_film_percent": 36, "width_of_hyperbolic_range_eV": 0.0, "absorption_of_a_small_sphere_in_water_um2_per_um3": {"400 to 700 nm": 14, "700 to 1350 nm": 4.1}, "mean_interband_ε2_from_800_to_2500_nm": 8.3}, "structure": {"cell": {"a": 8.018, "c": 20.045}, "sites": [["Sc", "6c", 0, 0, 0.2393], ["Sc", "18h", 0.1651, 0.8349, 0.0947], ["Ge", "9d", 0.5, 0, 0.5], ["As", "3b", 0, 0, 0.5], ["Te", "3a", 0, 0, 0], ["Te", "9e", 0.5, 0, 0]], "relaxed_in": "r²SCAN", "starting_structure": "a calculated one from the Alexandria database"}, "ground_state": {"method": "r²SCAN", "program": "dft", "energy_above_hull_meV_per_atom": 11, "magnetic_order": "none"}, "notes_on_the_results": {"notes": ["The free electrons' plasma energy is 2.69 eV (2.8 across c and 2.4 along c). The plasmon is given for light polarised across c, where the crystal conducts best. With the transitions between bands, the lowest plasmon lies at 0.62 eV, where that polarisation's ε₁ rises through zero and ε₂, with the free electrons' part, is 4.2. With such a loss a zero counts only if its width is under a fifth of its energy, and this one's width is 0.10 eV, which depends on the assumed damping. By axis, the lowest plasmons are: 0.62 eV across c and 0.56 eV along c.", "Up to 8 eV, the mean ε₂ of the transitions between bands has a local peak of 17 at 1.7 eV. For light polarised across c, the ε₂ of the transitions between bands is already over 1 at 0.3 eV, the lowest energy that is looked at, so no onset is given. It is over 1 at the plasmon, so no clear window, in which it would stay under 1, opens there.", "At 633 nm, depending on the polarisation, it reflects 46% across c and 42% along c, a contrast of 3 points by the unrounded values.", "Between 0.5 and 5 eV, a small sphere of it in water absorbs with its most prominent peak at 0.59 eV, where its cross-section for each volume is 11 μm² per μm³ and ε is −3.0 + 4.5i for the polarisation that absorbs most. By 5 eV that cross-section has risen further, to 60. The sphere's plasmon needs ε₁ near −3.5 and a small ε₂.", "From 5.06 eV to 6.07 eV, ε₁ is negative for one polarisation and positive for another, and that is the widest of several such stretches. But to count as hyperbolic it has to be larger in size than ε₂ in both, and no such range is 0.05 eV wide. Within that stretch it comes nearest at 5.65 eV, where ε is −1.1 + 6.5i across c and 1.2 + 6.6i along c."]}, "run_times": {"this_property": ["r²SCAN single point with independent-particle optics (16 atoms, 196 k-points, 251 bands, k·p interpolation between the k-points): 2.4 min on 4 vCPUs (AMD EPYC)."]}}